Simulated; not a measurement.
{"formula": "TlCeNbO5", "space_group": "C2/c", "property": "Bader charges", "method": {"name": "r²SCAN, with Bader's analysis of the density", "program": "our DFT code", "known_error": "In our tests on over 100 crystals, our DFT code's and VASP's mean charges of an element differed by 0.01 e in the median, and by about 0.3 e at most, in perchlorates, where our DFT code's match a calculation with all the electrons."}, "notes": ["Sites are numbered by element in the order of the structure's list, and are given only where an element's atoms differ by 0.05 e or more.", "A Bader charge is not an oxidation state: in a salt it's usually smaller, and in an alloy it also counts how the atoms share the space.", "Our own script averages the atoms' charges, and gives any maximum of the density on a bond between two like atoms of a non-metal or metalloid to those atoms.", "The values leave out spin–orbit coupling.", "The remaining notes are on the crystal's structure and ground state.", "The gap in r²SCAN is typically 20 to 30% too narrow, by our tests.", "With spin–orbit coupling a gap in r²SCAN is usually too narrow, so it needn't be nearer the real one than the gap without."], "structure": {"cell": {"a": 7.721, "b": 10.345, "c": 8.082, "beta": 114.99}, "sites": [["Tl", "4e", 0, 0.3198, 0.25], ["Ce", "4a", 0, 0, 0], ["Nb", "4e", 0, 0.6878, 0.25], ["O", "4e", 0, 0.0655, 0.25], ["O", "8f", 0.091, 0.2076, 0.6162], ["O", "8f", 0.1933, 0.4168, 0.9056]], "relaxed_in": "r²SCAN", "starting_structure": "a calculated one from the Alexandria database"}, "values": {"mean_charges_e": {"Tl": 0.8, "Ce": 2.44, "Nb": 2.7, "O": -1.19}, "charges_of_unlike_sites_e": {"O1": -1.13, "O2": -1.21, "O3": -1.19}, "mean_basin_volumes_Å3": {"Tl": 30.0, "Ce": 16.1, "Nb": 11.9, "O": 17.6}}, "ground_state": {"method": "r²SCAN", "program": "our DFT code", "energy_above_hull_meV_per_atom": 101, "magnetic_order": "none"}, "run_times": {"this_property": ["Our DFT code, r²SCAN single point with Bader charges (16 atoms, 150 k-points): 41 s on 16 vCPUs (Intel Xeon)."]}}